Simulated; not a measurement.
{"material": "amorphous SiO₂/largely crystalline HfO₂ with an oxide layer of 75% Eu and 25% U", "family": "dipole layers between amorphous silica and largely crystalline hafnia", "design": {"dopant": "Eu", "codopant": "U", "share": 25}, "added_cations_1e14_per_cm2": {"Eu": 5.44, "U": 1.81}, "method": "Learned potentials made this structure. NEP89 quenched the two films, and PET-MAD relaxed them, and then, with every mass set to 25 u, melted the middle of the stack at 5000 K, held it at 3200 K for 4.5 ps, cooled it to 1400 K in 9 ps and then to 100 K, and relaxed it. r²SCAN in VASP at 420 eV (PAW, Γ point, dipole correction) then relaxed it for up to 12 steps, towards 0.12 eV/Å. Atoms tagged 0 stayed where the potentials put them, and those tagged 2 moved as one body. A threshold shift is the vacuum step of a blank, which is the same stack with a layer of HfO₂, less this stack's. The learned potential is poor for open 4f shells, so it melted Y in place of Eu, and only the DFT relaxation tells the two apart. There Eu is trivalent, with its 4f electrons held in the core, so their levels are left out of the gap. Our DFT code has no PAW file of Eu, Gd or Yb with 4f in the core, so VASP calculated these cells. The undoped ones are our DFT code's.", "check_against_measurements": "This method missed its check: for six elements, differences between mean shifts were 0.32 V off, where 0.25 was allowed and predicting no change gives 0.44. That supports a large change's direction, and not its size. The other quantities are unchecked. No measured shift was compared for Eu. No measured shift was compared for U.", "limits": "There is no silicon channel, gate metal or fixed charge, and the layer was put at the interface by hand. The potentials have no explicit long-range electrostatics. PET-MAD's energies favour large dipoles more than r²SCAN's do, so it probably exaggerates differences between layers. The slab's free faces can set its gap. The melt's height is fixed by an assumed volume for each oxide, which the added thickness mostly repeats.", "note": "This is one small glass. Its step scatters from glass to glass by 0.6 to 1.2 V, depending on the layer, so only the mean of many is a prediction. A state's shares are of its weight inside VASP's PAW spheres, and another division would give other shares.", "zero_of_the_shifts": "The blank only adds HfO₂ to HfO₂, which should shift nothing, yet its vacuum step lies 0.26 ± 0.05 V from that of the stack with no layer, for an unknown cause. So the zero of these shifts is unsure by about that much, and those from the blank were mostly more negative than the measured ones.", "threshold_shift_of_all_cells_V": {"mean": -0.337, "standard_error": 0.071, "cells": 123, "mean_from_the_stack_with_no_layer": -0.099}, "r2SCAN": {"vacuum_step_hafnia_less_silica_eV": -1.609, "slab_gap_eV": 2.085, "highest_filled_state_shares": {"O": 0.89, "Si": 0.0, "Hf": 0.01, "Eu": 0.1, "U": 0.01}, "lowest_empty_state_shares": {"O": 0.04, "Si": 0.0, "Hf": 0.0, "Eu": 0.0, "U": 0.95}, "threshold_shift_V": 0.06, "largest_force_left_eV_per_angstrom": 0.075, "dopants": {"Eu": {"effective_coordination_number": 5.18, "oxygen_bond_angstrom": 2.313, "share_of_its_oxygens_on_Si": 0.46, "share_of_its_oxygens_on_Hf": 0.64}, "U": {"effective_coordination_number": 5.09, "oxygen_bond_angstrom": 2.053, "share_of_its_oxygens_on_Si": 0.25, "share_of_its_oxygens_on_Hf": 0.58}}, "Si_O_Si_bridges": 39, "oxygens_on_one_Si": 18, "O_O_bonds": 0}, "structure_from_the_learned_potentials": {"cell_angstrom": [10.5, 10.5, 30.0], "elements": "O O Si O O O O O O O Si O O O Si Si O O Si Si O O Si Si O O Si O Si Si O Si Si Si Si Si O Si Si O Si O Si O O O O O Si O O O O O O Si O O O O O O O Si O O Si O O O O O Hf O O Hf O O O O O Hf Hf Hf O Hf O O O O Hf O O O Hf O O Hf Hf O O O O O O O Hf O O O Hf Hf Hf O O O O O O O O Hf O O O Hf Hf Hf O Hf O Hf O O Hf O O O O Hf Hf Hf O O O Eu U Eu O O O O O O Eu O U O O Eu Eu O O Eu O O O", "tags": "01011101001011010000100101111100011100000000010100001111011111011111100021121221221111222221221111221121121221112112212122112112122221121122122111111111111111111111111", "positions_angstrom": [[8.918, 8.432, 8.517], [3.502, 10.031, 12.704], [9.775, 1.052, 7.284], [7.626, 10.004, 10.237], [9.664, 8.67, 11.121], [5.428, 0.713, 11.205], [4.837, 8.443, 8.115], [9.768, 3.52, 15.868], [6.283, 1.078, 8.731], [0.777, 1.049, 6.696], [6.035, 7.297, 11.186], [5.702, 6.305, 5.687], [0.614, 0.33, 11.199], [4.991, 6.634, 10.118], [7.134, 6.383, 6.559], [10.34, 9.754, 12.147], [3.78, 4.45, 5.432], [2.109, 9.531, 5.572], [1.842, 8.138, 6.413], [5.511, 2.351, 8.086], [4.297, 2.735, 17.28], [2.535, 3.349, 7.386], [4.111, 5.93, 6.083], [8.659, 3.324, 10.542], [6.579, 3.515, 7.863], [7.99, 8.967, 17.462], [0.415, 1.486, 10.107], [2.53, 4.2, 10.135], [9.266, 5.05, 15.492], [8.454, 8.641, 10.051], [4.159, 5.885, 7.707], [8.142, 3.76, 7.585], [2.794, 3.078, 8.955], [2.426, 2.3, 14.001], [2.328, 4.286, 11.766], [8.42, 10.469, 17.97], [8.94, 2.442, 6.984], [2.239, 0.499, 6.27], [9.228, 8.556, 6.927], [8.087, 7.658, 6.157], [5.133, 6.892, 8.55], [8.111, 5.044, 6.56], [3.501, 2.99, 6.121], [4.367, 2.756, 9.154], [4.866, 2.257, 6.611], [10.162, 2.759, 10.79], [2.849, 6.98, 5.764], [8.164, 4.255, 11.762], [3.508, 9.333, 8.445], [3.264, 0.193, 7.551], [6.653, 6.576, 8.102], [2.259, 8.384, 7.982], [7.487, 7.434, 10.511], [0.92, 8.834, 12.969], [2.179, 2.797, 12.44], [4.406, 9.951, 11.395], [0.204, 7.961, 6.47], [1.136, 5.279, 12.135], [7.619, 2.096, 10.647], [6.102, 6.418, 12.496], [5.413, 8.709, 11.605], [2.161, 6.482, 17.16], [8.663, 4.085, 9.096], [6.738, 0.827, 10.258], [3.544, 9.724, 10.01], [8.017, 2.553, 13.976], [7.713, 4.008, 13.305], [1.819, 1.867, 9.419], [0.478, 2.544, 17.915], [9.102, 10.183, 6.675], [2.8, 1.732, 5.339], [9.939, 0.973, 8.904], [10.351, 8.047, 24.234], [1.896, 10.196, 18.045], [3.458, 9.082, 16.021], [6.85, 2.799, 24.237], [5.04, 6.784, 17.983], [1.603, 4.092, 24.609], [3.35, 1.324, 22.847], [0.078, 7.932, 18.895], [10.349, 9.298, 22.651], [3.35, 2.798, 24.235], [1.181, 1.239, 19.18], [10.037, 9.156, 20.475], [10.106, 4.929, 18.557], [7.021, 4.05, 20.512], [8.601, 1.653, 24.661], [3.35, 6.575, 22.849], [6.852, 6.574, 22.849], [8.599, 9.342, 24.609], [8.601, 5.462, 23.136], [7.158, 0.399, 18.972], [10.351, 6.576, 22.845], [1.599, 1.651, 24.659], [2.434, 9.502, 14.288], [5.209, 8.162, 20.617], [1.95, 3.512, 14.974], [10.463, 4.324, 20.483], [3.351, 8.048, 24.236], [5.1, 1.652, 24.66], [1.443, 10.294, 20.822], [8.581, 10.431, 21.134], [10.35, 1.325, 22.848], [1.374, 2.782, 20.515], [5.79, 0.547, 16.507], [5.101, 6.902, 24.661], [3.406, 3.502, 20.522], [6.85, 9.297, 22.652], [10.35, 4.049, 22.654], [5.191, 0.214, 21.074], [6.808, 9.487, 20.561], [5.251, 1.319, 18.324], [6.852, 8.047, 24.236], [8.695, 5.277, 21.051], [9.83, 0.032, 18.921], [5.096, 4.093, 24.609], [8.597, 4.094, 24.611], [1.651, 5.269, 21.001], [6.851, 1.325, 22.849], [3.663, 4.928, 12.607], [8.603, 6.901, 24.661], [5.1, 0.211, 23.136], [8.751, 1.153, 16.883], [8.644, 3.012, 19.77], [3.35, 4.048, 22.651], [8.8, 3.28, 17.733], [5.271, 4.539, 17.706], [1.599, 0.212, 23.134], [4.976, 5.181, 21.041], [5.1, 5.462, 23.137], [5.1, 9.342, 24.609], [8.599, 0.213, 23.136], [6.85, 4.047, 22.653], [3.936, 1.857, 14.266], [3.536, 9.79, 20.312], [1.598, 9.342, 24.607], [6.798, 3.074, 17.393], [3.28, 1.434, 19.573], [3.35, 9.296, 22.652], [10.35, 2.798, 24.237], [4.232, 6.67, 19.752], [1.6, 5.462, 23.137], [1.599, 6.902, 24.661], [8.25, 5.323, 16.718], [4.764, 4.782, 15.826], [5.624, 2.476, 15.273], [1.838, 8.329, 17.437], [0.874, 6.714, 13.61], [4.661, 9.847, 18.61], [6.89, 5.254, 18.982], [1.47, 0.957, 14.347], [0.935, 8.786, 15.679], [3.498, 4.711, 18.928], [5.612, 7.278, 15.057], [5.522, 8.854, 16.743], [2.93, 7.309, 13.993], [4.708, 5.976, 13.986], [8.272, 8.091, 20.211], [6.17, 4.195, 13.758], [1.423, 4.333, 16.818], [8.674, 6.777, 18.453], [9.379, 10.463, 13.211], [0.129, 5.902, 15.553], [9.69, 1.369, 14.763], [2.767, 8.023, 19.561], [8.648, 5.182, 14.018], [5.411, 2.915, 19.864]]}, "structure_after_r2SCAN": {"cell_angstrom": [10.5, 10.5, 30.0], "elements": "O O Si O O O O O O O Si O O O Si Si O O Si Si O O Si Si O O Si O Si Si O Si Si Si Si Si O Si Si O Si O Si O O O O O Si O O O O O O Si O O O O O O O Si O O Si O O O O O Hf O O Hf O O O O O Hf Hf Hf O Hf O O O O Hf O O O Hf O O Hf Hf O O O O O O O Hf O O O Hf Hf Hf O O O O O O O O Hf O O O Hf Hf Hf O Hf O Hf O O Hf O O O O Hf Hf Hf O O O Eu U Eu O O O O O O Eu O U O O Eu Eu O O Eu O O O", "tags": "01011101001011010000100101111100011100000000010100001111011111011111100021121221221111222221221111221121121221112112212122112112122221121122122111111111111111111111111", "positions_angstrom": [[8.918, 8.432, 8.517], [3.577, 10.019, 12.697], [9.775, 1.052, 7.284], [7.682, 10.033, 10.242], [9.707, 8.65, 11.115], [5.458, 0.739, 11.191], [4.837, 8.443, 8.115], [9.895, 3.586, 15.82], [6.283, 1.078, 8.731], [0.777, 1.049, 6.696], [6.06, 7.322, 11.158], [5.702, 6.305, 5.687], [0.647, 0.333, 11.168], [5.01, 6.632, 10.12], [7.134, 6.383, 6.559], [10.377, 9.766, 12.109], [3.78, 4.45, 5.432], [2.109, 9.531, 5.572], [1.842, 8.138, 6.413], [5.511, 2.351, 8.086], [4.392, 2.807, 17.208], [2.535, 3.349, 7.386], [4.111, 5.93, 6.083], [8.682, 3.343, 10.534], [6.579, 3.515, 7.863], [8.126, 9.056, 17.361], [0.422, 1.494, 10.091], [2.534, 4.239, 10.079], [9.394, 5.106, 15.464], [8.481, 8.648, 10.051], [4.159, 5.885, 7.707], [8.142, 3.76, 7.585], [2.794, 3.078, 8.955], [2.549, 2.31, 13.902], [2.37, 4.292, 11.706], [8.535, 10.556, 17.888], [8.94, 2.442, 6.984], [2.239, 0.499, 6.27], [9.228, 8.556, 6.927], [8.087, 7.658, 6.157], [5.133, 6.892, 8.55], [8.111, 5.044, 6.56], [3.501, 2.99, 6.121], [4.367, 2.756, 9.154], [4.866, 2.257, 6.611], [10.178, 2.762, 10.794], [2.849, 6.98, 5.764], [8.214, 4.347, 11.707], [3.508, 9.333, 8.445], [3.264, 0.193, 7.551], [6.653, 6.576, 8.102], [2.259, 8.384, 7.982], [7.524, 7.437, 10.517], [0.987, 8.883, 12.925], [2.25, 2.787, 12.348], [4.446, 9.974, 11.362], [0.204, 7.961, 6.47], [1.14, 5.236, 12.074], [7.633, 2.126, 10.664], [6.1, 6.489, 12.505], [5.472, 8.749, 11.537], [2.304, 6.593, 17.149], [8.663, 4.085, 9.096], [6.773, 0.847, 10.249], [3.549, 9.74, 10.008], [8.136, 2.666, 13.912], [7.834, 4.128, 13.263], [1.826, 1.872, 9.415], [0.56, 2.581, 17.841], [9.102, 10.183, 6.675], [2.8, 1.732, 5.339], [9.939, 0.973, 8.904], [10.456, 8.177, 24.098], [2.064, 10.315, 18.026], [3.499, 9.114, 15.969], [6.955, 2.929, 24.101], [5.165, 6.806, 17.957], [1.708, 4.222, 24.472], [3.456, 1.454, 22.711], [0.195, 8.041, 18.83], [10.454, 9.428, 22.515], [3.456, 2.928, 24.098], [1.292, 1.329, 19.118], [10.12, 9.268, 20.39], [10.233, 4.97, 18.455], [7.166, 4.104, 20.41], [8.706, 1.783, 24.525], [3.456, 6.705, 22.713], [6.957, 6.704, 22.712], [8.704, 9.472, 24.473], [8.706, 5.592, 23.0], [7.26, 0.466, 18.871], [10.456, 6.706, 22.709], [1.704, 1.781, 24.523], [2.487, 9.489, 14.236], [5.283, 8.255, 20.504], [2.046, 3.507, 14.878], [10.594, 4.434, 20.385], [3.456, 8.178, 24.1], [5.205, 1.782, 24.524], [1.538, 10.418, 20.742], [8.67, 10.547, 21.012], [10.455, 1.455, 22.712], [1.511, 2.921, 20.394], [5.886, 0.616, 16.439], [5.206, 7.032, 24.525], [3.545, 3.568, 20.424], [6.955, 9.427, 22.516], [10.455, 4.179, 22.518], [5.298, 0.323, 20.951], [6.892, 9.577, 20.454], [5.364, 1.409, 18.241], [6.957, 8.177, 24.1], [8.805, 5.383, 20.915], [9.946, 0.113, 18.822], [5.201, 4.222, 24.473], [8.702, 4.224, 24.475], [1.728, 5.441, 20.883], [6.956, 1.455, 22.713], [3.703, 4.947, 12.514], [8.708, 7.031, 24.525], [5.206, 0.341, 23.0], [8.836, 1.253, 16.815], [8.776, 3.08, 19.697], [3.455, 4.178, 22.515], [8.908, 3.336, 17.665], [5.382, 4.594, 17.662], [1.704, 0.342, 22.997], [5.079, 5.288, 20.92], [5.205, 5.592, 23.0], [5.205, 9.472, 24.473], [8.704, 0.343, 23.0], [6.955, 4.177, 22.517], [4.082, 1.931, 14.112], [3.634, 9.902, 20.2], [1.704, 9.472, 24.471], [6.886, 3.103, 17.374], [3.395, 1.538, 19.503], [3.456, 9.426, 22.515], [10.456, 2.928, 24.101], [4.286, 6.752, 19.682], [1.705, 5.592, 23.0], [1.704, 7.032, 24.525], [8.297, 5.328, 16.623], [4.826, 4.855, 15.782], [5.79, 2.522, 15.186], [1.919, 8.438, 17.402], [0.772, 6.725, 13.494], [4.78, 9.94, 18.529], [7.028, 5.272, 18.882], [1.624, 0.953, 14.266], [0.975, 8.903, 15.67], [3.59, 4.763, 18.835], [5.613, 7.334, 14.966], [5.656, 8.908, 16.664], [2.925, 7.279, 13.957], [4.713, 5.988, 13.948], [8.368, 8.218, 20.122], [6.305, 4.35, 13.749], [1.643, 4.376, 16.797], [8.773, 6.832, 18.378], [9.406, 10.466, 13.169], [0.232, 5.99, 15.582], [9.833, 1.423, 14.71], [2.858, 8.142, 19.464], [8.846, 5.269, 13.951], [5.52, 3.012, 19.777]]}, "run_times": ["melt and quench of 2 cells with the learned potential PET-MAD, 64 runs (167 atoms): 3,577 to 6,317 s each on 4 vCPUs (AMD EPYC, Intel Xeon).", "r²SCAN relaxation in VASP, 128 runs (167 atoms): 1,064 to 16,756 s each on 16 vCPUs (AMD EPYC, Intel Xeon).", "HSE06 single point in VASP, 4 runs (167 atoms): 1,799 to 2,546 s each on 16 vCPUs (AMD EPYC)."]}